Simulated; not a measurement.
{"formula": "Nb2Zn3Al3", "space_group": "Pmmm", "property": "electric field gradients and quadrupole couplings", "method": {"name": "r²SCAN", "program": "dft", "known_error": "In our tests on 74 crystals, 83 quadrupole couplings of various elements lay typically 10% from the measured ones, and within 25% four times in five, though small ones can be far off."}, "notes": ["The gradients are for atoms at rest. Vzz is the tensor's principal value of largest size. A coupling is the size of eQVzz/h, for the isotope's tabulated quadrupole moment Q (Stone, IAEA, INDC(NDS)-0833, 2021). A site's number counts its element's sites in the structure's order."], "caution": "Some of these results are doubtful; see the notes after them.", "values": {"sites": {"Nb": {"Vzz_1e21_V_per_m2": 0.24, "asymmetry": 0.98, "isotope": "93Nb", "quadrupole_coupling_size_MHz": 1.86, "highest_NQR_line_MHz": 0.284}, "Zn1": {"Vzz_1e21_V_per_m2": 4.93, "asymmetry": 0.06, "isotope": "67Zn", "quadrupole_coupling_size_MHz": 14.5, "highest_NQR_line_MHz": 4.36}, "Zn2": {"Vzz_1e21_V_per_m2": 5.27, "asymmetry": 0.07, "isotope": "67Zn", "quadrupole_coupling_size_MHz": 15.5, "highest_NQR_line_MHz": 4.66}, "Al1": {"Vzz_1e21_V_per_m2": 2.76, "asymmetry": 0.05, "Vzz_axis": "along b", "isotope": "27Al", "quadrupole_coupling_size_MHz": 9.8, "highest_NQR_line_MHz": 2.94}, "Al2": {"Vzz_1e21_V_per_m2": 2.72, "asymmetry": 0.11, "Vzz_axis": "along b", "isotope": "27Al", "quadrupole_coupling_size_MHz": 9.63, "highest_NQR_line_MHz": 2.88}, "Al3": {"Vzz_1e21_V_per_m2": 2.87, "asymmetry": 0.0, "Vzz_axis": "along a", "isotope": "27Al", "quadrupole_coupling_size_MHz": 10.2, "highest_NQR_line_MHz": 3.05}}}, "structure": {"cell": {"a": 3.933, "b": 3.977, "c": 7.759}, "sites": [["Nb", "2q", 0, 0, 0.2527], ["Zn", "1e", 0, 0.5, 0], ["Zn", "2t", 0.5, 0.5, 0.2486], ["Al", "1b", 0.5, 0, 0], ["Al", "1d", 0.5, 0, 0.5], ["Al", "1g", 0, 0.5, 0.5]], "relaxed_in": "r²SCAN", "starting_structure": "a calculated one from the Alexandria database"}, "ground_state": {"method": "r²SCAN", "program": "dft", "energy_above_hull_meV_per_atom": 26, "magnetic_order": "none"}, "notes_on_the_results": {"notes": ["By Löwdin's projections, Al1's p orbital along the axis of Vzz holds 0.92 electrons, and the two across it 0.93 each on average; Al2's p orbital along the axis of Vzz holds 0.74 electrons, and the two across it 0.85 each on average; Al3's p orbital along the axis of Vzz holds 0.75 electrons, and the two across it 0.88 each on average. These counts move charge from anions to cations, so they compare only between sites with like neighbours, and to about 0.03 electron. In our tests an imbalance of under 0.2 electron followed the gradient poorly.", "At Nb, Zn1 and Zn2, a coarser mesh of k-points may change the gradient by up to a quarter, or by 0.04 × 10²¹ V/m² where it is small.", "Where the asymmetry is near 1, Vzz's sign and axis say little."]}, "run_times": {"this_property": ["r²SCAN single point with electric field gradients, 2 runs (8 atoms): 10 s (1,408 k-points) and 16 s (3,150 k-points) on 16 vCPUs (AMD EPYC).", "r²SCAN single point (8 atoms, 800 k-points): 25 s on 4 vCPUs (AMD EPYC).", "Together these used 8.6 vCPU-minutes."]}}